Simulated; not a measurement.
{"formula": "C16H28CuN2O10S4", "space_group": "P-1", "property": "magnetic ordering temperature, exchange couplings and magnons", "method": {"name": "r²SCAN+rVV10 fit to collinear orders' energies, with a classical Monte Carlo", "program": "The DFT code and UppASD 6.0.2", "known_error": "Our tests had too few crystals with such spins to give its error."}, "notes": ["These values belong to the calculated collinear order, which may well not be the real one, and another order would have others.", "The couplings are from the energies of collinear orders, with the relaxed crystal held. 14 runs were made, in cells of up to 122 atoms. The k-meshes have 18 to 24 points.", "This fit gave KCuF₃ five times its measured temperature, so with spins on Cu its temperatures may be far too high.", "The model leaves out anisotropy, which can hold a collinear order against a small gain.", "The Curie–Weiss temperature is much rougher than an ordering temperature, and can have the wrong sign where couplings compete.", "A coupling's neighbours are the number of such pairs that an atom of its first site has, on average.", "With the same couplings, quantum spins S would have mean-field and Curie–Weiss temperatures (S + 1)/S times as large as these classical ones.", "The remaining notes are on the crystal's structure and ground state.", "Without a U, the gap in r²SCAN+rVV10 of a compound with moments on an open d shell can be several times too narrow.", "r²SCAN+rVV10 can choose the wrong magnetic order, or give one to a crystal that really has none."], "caution": "Some of these results are doubtful; see the notes after them.", "structure": {"cell": {"a": 5.978, "b": 8.368, "c": 12.466, "alpha": 104.36, "beta": 95.11, "gamma": 107.19}, "sites": [["N", "2i", 0.2644, 0.3694, 0.817], ["H", "2i", -0.0088, 0.4361, 0.7433], ["H", "2i", -0.0077, 0.0589, 0.6737], ["H", "2i", 0.0015, 0.6614, 0.6465], ["H", "2i", 0.0985, 0.7177, 0.1801], ["H", "2i", 0.1045, 0.3456, 0.5539], ["H", "2i", 0.1044, 0.1312, 0.4962], ["H", "2i", 0.2188, 0.8684, 0.3876], ["H", "2i", 0.2036, 0.8261, 0.7302], ["H", "2i", 0.3, 0.4685, 0.8922], ["H", "2i", 0.2941, 0.2651, 0.8392], ["H", "2i", 0.3399, 0.7448, 0.5825], ["H", "2i", 0.384, 0.5376, 0.207], ["H", "2i", 0.417, 0.547, 0.7301], ["H", "2i", 0.4189, 0.1696, 0.651], ["Cu", "1a", 0, 0, 0], ["C", "2i", 0.0334, 0.8272, 0.3472], ["C", "2i", 0.0136, 0.3193, 0.7601], ["C", "2i", 0.134, 0.233, 0.5748], ["C", "2i", 0.3095, 0.7589, 0.0248], ["C", "2i", 0.3923, 0.2864, 0.6344], ["C", "2i", 0.434, 0.657, 0.4407], ["C", "2i", 0.4399, 0.9323, 0.1186], ["C", "2i", 0.4389, 0.4289, 0.7447], ["O", "2i", 0.1721, 0.7187, 0.6697], ["O", "2i", 0.2829, 0.5124, 0.4165], ["O", "2i", 0.3677, 0.0563, 0.8284], ["O", "2i", 0.4045, 0.6453, 0.0142], ["O", "2i", 0.4621, 0.7818, 0.5338], ["S", "2i", 0.0422, 0.7319, 0.9471], ["S", "2i", 0.3105, 0.0913, 0.1455]], "relaxed_in": "r²SCAN+rVV10", "starting_structure": "a measured one from the Crystallography Open Database"}, "values": {"curie_temperature_K": null, "mean_field_temperature_K": null, "curie_weiss_temperature_K": -1.9, "model_keeps_the_order": false, "magnon_bandwidth_meV": null, "mean_spins_with_what_they_induce_μB": {"Cu": 1.0}, "chief_couplings": [{"pair": "Cu–Cu", "distance_Å": 5.98, "neighbours": 2, "J_meV": -0.03}, {"pair": "Cu–Cu", "distance_Å": 8.37, "neighbours": 2, "J_meV": -0.21}, {"pair": "Cu–Cu", "distance_Å": 8.73, "neighbours": 2, "J_meV": 0.0}]}, "ground_state": {"method": "r²SCAN+rVV10", "program": "dft", "energy_above_hull_meV_per_atom": 136, "magnetic_order": "ferromagnetic", "kind_of_order_is_decided_in_this_method": false}, "notes_on_the_results": {"notes": ["They are fitted to E = −Σ J e·e over pairs of unit vectors, so a positive J favours parallel spins. There are 4 couplings, out to 12.5 Å, which take in those of longer bonds. Of the couplings, 1 is too small to tell from none, and taken as none. The fit misses the energies by 0.00 meV per spin, where those energies span 0.47 meV per spin. One of the orders lies 0.47 meV per spin below the calculated order.", "All of one atom's couplings add up to: Cu −0.48 meV.", "Cooled in UppASD, the model ends in a spiral or canted state, 0.47 meV per spin below this order. In that state the Cu–Cu pairs at 5.98 Å that are parallel in this order have a mean cosine of −1.00, and the Cu–Cu pairs at 8.37 Å that are parallel in this order have a mean cosine of −1.00.", "In a classical Monte Carlo (UppASD) the cooled state orders at 0.53 K, against 1.8 K in mean field. Since that state isn't the collinear order that was calculated, neither of its temperatures is given as a value. In one direction its order has next to no stiffness, since its layers or chains are hardly coupled or since couplings cancel, and a lone layer or chain of such spins never quite orders. So the Monte Carlo's figure is only an estimate: the temperature at which the order spreads across the finite sample that was simulated, or across one of its layers. Whether and where the real crystal orders would depend on its anisotropy and on quantum fluctuations, which are left out.", "The remaining notes are on the crystal's structure and ground state.", "Its volume ends 6% smaller than in the measured structure from which it began. The calculation leaves out thermal and zero-point expansion.", "The magnetic order is undecided, since the lowest states are too close to rank with confidence."]}, "run_times": {"this_property": ["r²SCAN+rVV10 single point, 14 runs (122 atoms, spin-polarised): from 26 s to 2.0 min (both of those: 24 k-points) on 16 vCPUs, summing to 14 min.", "UppASD, classical Heisenberg Monte Carlo temperature scan with the model's ground state (1 spin and 3 couplings per cell, supercells of some thousands of spins): 49 s on 16 vCPUs (AMD EPYC).", "Together these used 4.1 vCPU-hours."]}}